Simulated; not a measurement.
{"formula": "Ba4YIr3O12", "space_group": "C2/m", "property": "refractive index and optical absorption", "method": {"name": "r²SCAN by independent particles, moved to HSE06's gap, without excitons, local fields, phonons or spin–orbit coupling", "program": "dft"}, "notes": ["Coordinates of k are in the reciprocal axes of the conventional cell.", "The remaining notes are on the crystal's structure and ground state.", "The ground state's two gaps alone don't show whether spin–orbit coupling has inverted the bands.", "The magnetic orders were compared without spin–orbit coupling, which is strong on Ir, and can change which is lowest.", "r²SCAN can choose the wrong magnetic order, or give one to a crystal that really has none."], "caution": "Some of these results are doubtful; see the notes after them.", "values": {"refractive_index_at_589_nm": null, "onset_of_direct_absorption_at_1_per_μm_eV": null}, "structure": {"cell": {"a": 10.121, "b": 5.928, "c": 10.431, "beta": 110.66}, "sites": [["Ba", "4i", 0.1278, 0, 0.3859], ["Ba", "4i", 0.2833, 0, 0.8586], ["Y", "2a", 0, 0, 0], ["Ir", "2d", 0, 0.5, 0.5], ["Ir", "4i", 0.4217, 0, 0.2421], ["O", "4i", 0.2286, 0, 0.1189], ["O", "4i", 0.3798, 0, 0.6186], ["O", "8j", 0.0321, 0.2613, 0.8645], ["O", "8j", 0.1153, 0.2608, 0.6315]], "relaxed_in": "r²SCAN", "starting_structure": "a guess, made by putting other elements into another crystal's structure, and relaxing or resizing it with learned potentials"}, "ground_state": {"method": "r²SCAN", "program": "dft", "energy_above_hull_meV_per_atom": 0, "magnetic_order": "antiferromagnetic"}, "notes_on_the_results": {"notes": ["The unshifted direct gap is under 0.15 eV. The dipoles grow as one over that gap, and a shift doesn't shrink them, so the absorption near the edge can be far too high. So none of the figures in these notes is given as a value.", "Optical spectrum by independent particles, in the DFT code with r²SCAN, without excitons, local fields, phonons or spin–orbit coupling. Every transition is moved up by 1.18 eV, which makes the least direct gap 1.26 eV, as in HSE06. The band gap in HSE06 is 1.23 eV, and without phonons nothing is absorbed between the two.", "The transition across r²SCAN's least direct gap, at a point near k = (0, 0.39, 0), is weak: its Kane energy 2|p|²/m is 0.07 eV, as a mean over polarisations. No transition at that point up to 3.0 eV higher has a mean Kane energy of 1 eV. But absorption is strong just above that gap, from transitions at other k-points, so this one doesn't describe the edge, which is given no Kane energy.", "Averaged over polarisations, absorption reaches 1 per μm (10⁴ cm⁻¹) at 1.26 eV, which is 0.03 eV above the band gap of 1.23 eV, and 10 per μm at 1.26 eV. At 589 nm (2.10 eV) it is 15 per μm.", "Up to 8 eV, the mean ε₂ has peaks of 18 at 1.4 eV, 11 at 2.6 eV, 1.5 at 4.4 eV and 7.1 at 6.9 eV.", "With the ions held, the mean permittivity is 10.25 in the static limit, for a long-wave index of 3.20 and a birefringence of 0.803. At 589 nm the mean refractive index is 2.63 (0.45 at 9° from a, 1.51 along b and 4.36 nearly perpendicular to the ab plane), with a birefringence of 3.911. That photon's energy lies above the direct gap, so the index there is the real part of a complex one, and can change fast with the wavelength. The mean index rises by 1.0600 from 656 to 486 nm, for an Abbe number of 1.6, which doesn't count, since the crystal absorbs at or near those wavelengths.", "Sunlight (AM1.5G) offers 38.4 mA/cm² above the band gap of 1.23 eV, of which a film 500 nm thick on a mirror, with no reflection at its front, absorbs 37.0. With only the radiative loss of a perfect absorber with that gap, the film's efficiency would be 31.9%.", "The shift exceeds the gap that it corrects, so the strength of the absorption near the edge is uncertain. In a magnet one shift for all transitions is crude, and those within an ion's own shell, which colour many such crystals, are missing. If p, d or f levels of Ir form a band edge, spin–orbit coupling mixes them, which can brighten a weak or forbidden transition, though not one that parity forbids.", "HSE06 can hold up moments and open a false gap in a compound of a 4d or 5d metal that is really a metal, as many ruthenates and molybdates are.", "The remaining notes are on the crystal's structure and ground state.", "Without a U, the gap in r²SCAN of a compound with moments on an open d shell can be several times too narrow."], "on_the_method": {"known_error": "Our tests don't cover a spectrum that fails its checks."}}, "run_times": {"this_property": ["HSE06 single point with band energies (20 atoms, 24 k-points, bands at 10 k-points, spin-polarised): 2.2 min on 16 vCPUs (AMD EPYC).", "r²SCAN single point with independent-particle optics, 2 runs (20 atoms, 288 k-points, spin-polarised): 2.8 min (1 k-point for the optics, 64 empty bands) and 38 min (102 empty bands) on 16 vCPUs (AMD EPYC).", "Together these used 12 vCPU-hours."]}}